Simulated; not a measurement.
{"series": "GaN with 16 In on cation sites, in a cell of 48 formula units, as a film", "what_changes": "the strain", "about": "These values are gathered from the members' own records, and the series may have further members that aren't given here. A pair of members is compared in the methods that have both. The methods disagree on it if two put it in opposite orders, each by more than any stated margin, and it's otherwise too close to tell if one is within that margin. Signs are counted likewise. A percentage is null where the mean size is within the margin. Agreement between methods doesn't show that they're right.", "quantities": [{"quantity": "the wurtzite phase's gap, in eV", "methods_and_checks": ["DFT, from structures that the learned potential PET-MAD proposed. Each semilocal functional has its own relaxations, and any other method is a single point on those of r²SCAN+rVV10. A film is a bulk cell, strained from its own composition's stress-free wurtzite phase. The gap counts a defect's level. The nearest checks against measurements follow. The HSE06 gap, against AlScN, AlBN, AlYN and ZnMgO films: 12% off on 13 values (mark 10%); the changes are 39% off; 7 of 8 go the right way. This missed our marks."], "members": [{"member": "-3%", "r²SCAN+rVV10": 1.3, "r²SCAN": 1.31, "PBEsol": 0.9, "LDA": 1.06, "HSE06": 2.14}, {"member": "-2%", "r²SCAN+rVV10": 1.31, "r²SCAN": 1.32, "PBEsol": 0.91, "LDA": 1.08, "HSE06": 2.14}, {"member": "-1%", "r²SCAN+rVV10": 1.31, "r²SCAN": 1.32, "PBEsol": 0.92, "LDA": 1.09, "HSE06": 2.14}, {"member": "0%", "r²SCAN+rVV10": 1.3, "r²SCAN": 1.3, "PBEsol": 0.91, "LDA": 1.08, "HSE06": 2.11}, {"member": "1%", "r²SCAN+rVV10": 1.27, "r²SCAN": 1.27, "PBEsol": 0.88, "LDA": 1.06, "HSE06": 2.07}, {"member": "2%", "r²SCAN+rVV10": 1.17, "r²SCAN": 1.17, "PBEsol": 0.79, "LDA": 0.97, "HSE06": 1.97}, {"member": "3%", "r²SCAN+rVV10": 1.07, "r²SCAN": 1.06, "PBEsol": 0.69, "LDA": 0.87, "HSE06": 1.86}], "agreement": {"margin": 0.03, "all methods": {"on_each_member's_sign": {"agree": 7, "disagree": 0}, "on_each_pair's_order": {"agree": 11, "disagree": 0, "too_close_to_tell": 10}}, "r²SCAN against r²SCAN+rVV10": {"on_each_member's_sign": {"agree": 7, "disagree": 0}, "on_each_pair's_order": {"agree": 13, "disagree": 0, "too_close_to_tell": 8}, "mean_difference": 0.00286, "mean_absolute_difference_as_percent_of_the_mean_size": 0.5, "mean_absolute_difference_in_changes_between_members_as_percent_of_their_mean_size": 8.7}, "PBEsol against r²SCAN+rVV10": {"on_each_member's_sign": {"agree": 7, "disagree": 0}, "on_each_pair's_order": {"agree": 12, "disagree": 0, "too_close_to_tell": 9}, "mean_difference": -0.39, "mean_absolute_difference_as_percent_of_the_mean_size": 31.3, "mean_absolute_difference_in_changes_between_members_as_percent_of_their_mean_size": 9.7}, "LDA against r²SCAN+rVV10": {"on_each_member's_sign": {"agree": 7, "disagree": 0}, "on_each_pair's_order": {"agree": 11, "disagree": 0, "too_close_to_tell": 10}, "mean_difference": -0.217, "mean_absolute_difference_as_percent_of_the_mean_size": 17.4, "mean_absolute_difference_in_changes_between_members_as_percent_of_their_mean_size": 18.4}, "HSE06 against r²SCAN+rVV10": {"on_each_member's_sign": {"agree": 7, "disagree": 0}, "on_each_pair's_order": {"agree": 13, "disagree": 0, "too_close_to_tell": 8}, "mean_difference": 0.814, "mean_absolute_difference_as_percent_of_the_mean_size": 65.3, "mean_absolute_difference_in_changes_between_members_as_percent_of_their_mean_size": 23.3}}}, {"quantity": "the barrier to uniform reversal by the layered hexagonal structure, in meV per formula unit", "methods_and_checks": ["DFT, from structures that the learned potential PET-MAD proposed. Each semilocal functional has its own relaxations, and any other method is a single point on those of r²SCAN+rVV10. A film is a bulk cell, strained from its own composition's stress-free wurtzite phase. A barrier is its top over the starting state, so it leaves out the larger climb from any lower structure on the way. Barriers have no measured values. The nearest checks against measurements follow, for r²SCAN+rVV10. The steepest slope of a uniform reversal's energy against its polarisation, in stress-free cells, against alloy films' coercive fields: 4.0 times as large on 9 values (mark 50%). This missed our marks. In clamped AlScN it's 6 times. Films switch by nuclei and moving walls. That slope's relative changes, against those of coercive fields: the changes are 39% off; 12 of 14 go the right way. This met our marks."], "members": [{"member": "-3%", "r²SCAN+rVV10": 630.3, "r²SCAN": 601.7, "PBEsol": 594.3, "LDA": 632.4, "HSE06": 607.5}, {"member": "-2%", "r²SCAN+rVV10": 610.9, "r²SCAN": 586.9, "PBEsol": 578.4, "LDA": 613.7, "HSE06": 596.4}, {"member": "-1%", "r²SCAN+rVV10": 568.7, "r²SCAN": 552.0, "PBEsol": 542.2, "LDA": 573.0, "HSE06": 563.3}, {"member": "0%", "r²SCAN+rVV10": 519.9, "r²SCAN": 509.3, "PBEsol": 497.9, "LDA": 524.4, "HSE06": 520.0}, {"member": "1%", "r²SCAN+rVV10": 471.3, "r²SCAN": 465.8, "PBEsol": 452.6, "LDA": 475.4, "HSE06": 476.1}, {"member": "2%", "r²SCAN+rVV10": 424.5, "r²SCAN": 423.2, "PBEsol": 409.1, "LDA": 428.5, "HSE06": 433.0}, {"member": "3%", "r²SCAN+rVV10": 379.2, "r²SCAN": 381.4, "PBEsol": 366.5, "LDA": 382.9, "HSE06": 391.0}], "agreement": {"margin": 2.0, "all methods": {"on_each_member's_sign": {"agree": 7, "disagree": 0}, "on_each_pair's_order": {"agree": 21, "disagree": 0}}, "r²SCAN against r²SCAN+rVV10": {"on_each_member's_sign": {"agree": 7, "disagree": 0}, "on_each_pair's_order": {"agree": 21, "disagree": 0}, "mean_difference": -12.1, "mean_absolute_difference_as_percent_of_the_mean_size": 2.5, "mean_absolute_difference_in_changes_between_members_as_percent_of_their_mean_size": 12.2}, "PBEsol against r²SCAN+rVV10": {"on_each_member's_sign": {"agree": 7, "disagree": 0}, "on_each_pair's_order": {"agree": 21, "disagree": 0}, "mean_difference": -23.4, "mean_absolute_difference_as_percent_of_the_mean_size": 4.5, "mean_absolute_difference_in_changes_between_members_as_percent_of_their_mean_size": 9.1}, "LDA against r²SCAN+rVV10": {"on_each_member's_sign": {"agree": 7, "disagree": 0}, "on_each_pair's_order": {"agree": 21, "disagree": 0}, "mean_difference": 3.64, "mean_absolute_difference_as_percent_of_the_mean_size": 0.7, "mean_absolute_difference_in_changes_between_members_as_percent_of_their_mean_size": 0.9}, "HSE06 against r²SCAN+rVV10": {"on_each_member's_sign": {"agree": 7, "disagree": 0}, "on_each_pair's_order": {"agree": 21, "disagree": 0}, "mean_difference": -2.5, "mean_absolute_difference_as_percent_of_the_mean_size": 1.9, "mean_absolute_difference_in_changes_between_members_as_percent_of_their_mean_size": 13.1}}}, {"quantity": "the barrier on the lowest free path found, in meV per formula unit", "methods_and_checks": ["DFT, from structures that the learned potential PET-MAD proposed. Each semilocal functional has its own relaxations, and any other method is a single point on those of r²SCAN+rVV10. A film is a bulk cell, strained from its own composition's stress-free wurtzite phase. A barrier is its top over the starting state, so it leaves out the larger climb from any lower structure on the way. On a free path the rows of atoms needn't reverse in step, so its barrier depends on the cell's size. The main method is r²SCAN+rVV10. The other methods have only the saddle that is highest in the main one. Barriers have no measured values. The nearest checks against measurements follow, for r²SCAN+rVV10. The steepest slope of a uniform reversal's energy against its polarisation, in stress-free cells, against alloy films' coercive fields: 4.0 times as large on 9 values (mark 50%). This missed our marks. In clamped AlScN it's 6 times. Films switch by nuclei and moving walls. That slope's relative changes, against those of coercive fields: the changes are 39% off; 12 of 14 go the right way. This met our marks."], "members": [{"member": "-3%", "r²SCAN+rVV10": 122.1, "r²SCAN": 111.7, "PBEsol": 112.9, "LDA": 122.8, "HSE06": 107.3}, {"member": "-2%", "r²SCAN+rVV10": 120.2, "r²SCAN": 110.2, "PBEsol": 111.2, "LDA": 120.7, "HSE06": 106.2}, {"member": "-1%", "r²SCAN+rVV10": 117.2, "r²SCAN": 107.8, "PBEsol": 108.6, "LDA": 117.7, "HSE06": 104.2}, {"member": "0%", "r²SCAN+rVV10": 109.6, "r²SCAN": 102.9, "PBEsol": 102.5, "LDA": 110.1, "HSE06": 101.2}, {"member": "1%", "r²SCAN+rVV10": 104.6, "r²SCAN": 97.7, "PBEsol": 97.2, "LDA": 104.7, "HSE06": 95.0}, {"member": "2%", "r²SCAN+rVV10": 100.8, "r²SCAN": 94.5, "PBEsol": 93.7, "LDA": 100.6, "HSE06": 92.0}, {"member": "3%", "r²SCAN+rVV10": 96.3, "r²SCAN": 91.0, "PBEsol": 89.8, "LDA": 96.0, "HSE06": 89.2}], "agreement": {"margin": 2.0, "all methods": {"on_each_member's_sign": {"agree": 7, "disagree": 0}, "on_each_pair's_order": {"agree": 19, "disagree": 0, "too_close_to_tell": 2}}, "r²SCAN against r²SCAN+rVV10": {"on_each_member's_sign": {"agree": 7, "disagree": 0}, "on_each_pair's_order": {"agree": 20, "disagree": 0, "too_close_to_tell": 1}, "mean_difference": -7.86, "mean_absolute_difference_as_percent_of_the_mean_size": 7.1, "mean_absolute_difference_in_changes_between_members_as_percent_of_their_mean_size": 19.7}, "PBEsol against r²SCAN+rVV10": {"on_each_member's_sign": {"agree": 7, "disagree": 0}, "on_each_pair's_order": {"agree": 20, "disagree": 0, "too_close_to_tell": 1}, "mean_difference": -7.84, "mean_absolute_difference_as_percent_of_the_mean_size": 7.1, "mean_absolute_difference_in_changes_between_members_as_percent_of_their_mean_size": 10.4}, "LDA against r²SCAN+rVV10": {"on_each_member's_sign": {"agree": 7, "disagree": 0}, "on_each_pair's_order": {"agree": 20, "disagree": 0, "too_close_to_tell": 1}, "mean_difference": 0.257, "mean_absolute_difference_as_percent_of_the_mean_size": 0.4, "mean_absolute_difference_in_changes_between_members_as_percent_of_their_mean_size": 3.7}, "HSE06 against r²SCAN+rVV10": {"on_each_member's_sign": {"agree": 7, "disagree": 0}, "on_each_pair's_order": {"agree": 19, "disagree": 0, "too_close_to_tell": 2}, "mean_difference": -10.8, "mean_absolute_difference_as_percent_of_the_mean_size": 9.8, "mean_absolute_difference_in_changes_between_members_as_percent_of_their_mean_size": 29.9}}}, {"quantity": "the polarisation that reverses by the layered hexagonal structure, in μC/cm²", "methods_and_checks": ["DFT, from structures that the learned potential PET-MAD proposed. Each semilocal functional has its own relaxations, and any other method is a single point on those of r²SCAN+rVV10. A film is a bulk cell, strained from its own composition's stress-free wurtzite phase. The nearest checks against measurements follow, for r²SCAN+rVV10. The polarisation, against the remanent one of AlScN, AlBN, AlYN, AlGdN, GaScN and ZnMgO films: 7% off on 15 values (mark 10%); the changes are 37% off; 6 of 6 go the right way. This met our marks."], "members": [{"member": "-3%", "r²SCAN+rVV10": 137.3, "r²SCAN": 136.2, "PBEsol": 137.0, "LDA": 140.1}, {"member": "-2%", "r²SCAN+rVV10": 132.6, "r²SCAN": 131.7, "PBEsol": 132.4, "LDA": 135.3}, {"member": "-1%", "r²SCAN+rVV10": 128.2, "r²SCAN": 127.4, "PBEsol": 128.0, "LDA": 130.8}, {"member": "0%", "r²SCAN+rVV10": 124.0, "r²SCAN": 123.3, "PBEsol": 123.9, "LDA": 126.5}, {"member": "1%", "r²SCAN+rVV10": 120.0, "r²SCAN": 119.4, "PBEsol": 120.0, "LDA": 122.4}, {"member": "2%", "r²SCAN+rVV10": 116.2, "r²SCAN": 115.8, "PBEsol": 116.3, "LDA": 118.6}, {"member": "3%", "r²SCAN+rVV10": 112.5, "r²SCAN": 112.3, "PBEsol": 112.8, "LDA": 114.9}], "agreement": {"margin": 0.3, "all methods": {"on_each_member's_sign": {"agree": 7, "disagree": 0}, "on_each_pair's_order": {"agree": 21, "disagree": 0}}, "r²SCAN against r²SCAN+rVV10": {"on_each_member's_sign": {"agree": 7, "disagree": 0}, "on_each_pair's_order": {"agree": 21, "disagree": 0}, "mean_difference": -0.671, "mean_absolute_difference_as_percent_of_the_mean_size": 0.5, "mean_absolute_difference_in_changes_between_members_as_percent_of_their_mean_size": 3.4}, "PBEsol against r²SCAN+rVV10": {"on_each_member's_sign": {"agree": 7, "disagree": 0}, "on_each_pair's_order": {"agree": 21, "disagree": 0}, "mean_difference": -0.0571, "mean_absolute_difference_as_percent_of_the_mean_size": 0.1, "mean_absolute_difference_in_changes_between_members_as_percent_of_their_mean_size": 2.3}, "LDA against r²SCAN+rVV10": {"on_each_member's_sign": {"agree": 7, "disagree": 0}, "on_each_pair's_order": {"agree": 21, "disagree": 0}, "mean_difference": 2.54, "mean_absolute_difference_as_percent_of_the_mean_size": 2.0, "mean_absolute_difference_in_changes_between_members_as_percent_of_their_mean_size": 1.7}}}]}